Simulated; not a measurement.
{"formula": "BaSrY4O8", "space_group": "Pmc2_1", "property": "electronic permittivity and Born charges", "method": {"name": "HSE06 perturbation theory, with the ions held, on the structure from r²SCAN", "program": "dft", "known_error": "In our tests of HSE06 on 19 crystals without moments, the electronic permittivity was typically 2% from the measured one, and at worst 35% too low."}, "notes": ["The indices and the reflectance, at normal incidence, hold well below the gap and above the vibrations, and the polarisability is by Clausius and Mossotti's relation. A single permittivity is a mean over directions, and the single index and the reflectance follow from the mean electronic permittivity. The principal indices are listed lowest first, and the birefringence is their spread.", "Tensors have x along a and y in the plane of a and b, and a Born tensor is that of the atom at its site's listed position, with a row for each direction of the field. An element's sites are numbered in the structure's order.", "The structure's stability wasn't tested in HSE06.", "The remaining notes are on the crystal's structure and ground state.", "The gap in r²SCAN is typically 20 to 30% too narrow, by our tests."], "values": {"electronic_permittivity": 3.74, "refractive_index": 1.93, "principal_refractive_indices": [1.918, 1.931, 1.952], "birefringence": 0.034, "reflectance_below_the_gap": 0.101, "electronic_polarisability_Å3_per_formula_unit": 24.1, "electronic_permittivity_tensor": [[3.81, 0, 0], [0, 3.73, 0], [0, 0, 3.68]], "born_charges_e": [{"site": "Ba", "mean": 2.66, "tensor": [[2.55, 0, 0], [0, 2.56, 0.08], [0, 0.1, 2.87]]}, {"site": "Sr", "mean": 2.5, "tensor": [[2.39, 0, 0], [0, 2.47, 0.05], [0, 0.05, 2.63]]}, {"site": "Y1", "mean": 3.75, "tensor": [[3.93, 0, 0], [0, 3.81, 0.15], [0, 0.22, 3.52]]}, {"site": "Y2", "mean": 3.71, "tensor": [[4.08, 0, 0], [0, 3.61, -0.09], [0, -0.16, 3.43]]}, {"site": "Y3", "mean": 3.65, "tensor": [[3.99, 0, 0], [0, 3.42, -0.16], [0, -0.27, 3.53]]}, {"site": "Y4", "mean": 3.71, "tensor": [[3.81, 0, 0], [0, 4.0, 0.07], [0, 0.06, 3.33]]}, {"site": "O1", "mean": -2.5, "tensor": [[-2.44, 0, 0], [0, -2.84, -0.32], [0, -0.21, -2.21]]}, {"site": "O2", "mean": -2.44, "tensor": [[-2.57, 0, 0], [0, -2.44, 0], [0, -0.03, -2.31]]}, {"site": "O3", "mean": -2.45, "tensor": [[-2.57, 0, 0], [0, -2.45, -0.09], [0, 0.03, -2.33]]}, {"site": "O4", "mean": -2.47, "tensor": [[-2.57, 0, 0], [0, -2.04, -0.06], [0, -0.05, -2.81]]}, {"site": "O5", "mean": -2.54, "tensor": [[-2.67, 0, 0], [0, -2.08, -0.09], [0, -0.08, -2.88]]}, {"site": "O6", "mean": -2.53, "tensor": [[-2.71, 0, 0], [0, -2.45, 0], [0, 0.12, -2.45]]}, {"site": "O7", "mean": -2.51, "tensor": [[-2.66, 0, 0], [0, -2.53, -0.1], [0, -0.11, -2.35]]}, {"site": "O8", "mean": -2.52, "tensor": [[-2.55, 0, 0], [0, -3.04, -0.56], [0, -0.44, -1.97]]}]}, "structure": {"cell": {"a": 3.432, "b": 12.039, "c": 10.248}, "sites": [["Ba", "2a", 0, 0.1, 0], ["Sr", "2b", 0.5, 0.3987, 0.4934], ["Y", "2a", 0, 0.1428, 0.6709], ["Y", "2a", 0, 0.3628, 0.17], ["Y", "2b", 0.5, 0.1438, 0.3256], ["Y", "2b", 0.5, 0.3658, 0.8209], ["O", "2a", 0, 0.0337, 0.2654], ["O", "2a", 0, 0.2732, 0.3703], ["O", "2a", 0, 0.3304, 0.67], ["O", "2a", 0, 0.4233, 0.9573], ["O", "2b", 0.5, 0.0893, 0.5372], ["O", "2b", 0.5, 0.1793, 0.8165], ["O", "2b", 0.5, 0.2345, 0.129], ["O", "2b", 0.5, 0.4663, 0.2315]], "relaxed_in": "r²SCAN", "starting_structure": "a calculated one from the Materials Project"}, "ground_state": {"method": "r²SCAN", "program": "dft", "energy_above_hull_meV_per_atom": 4, "magnetic_order": "none"}, "run_times": {"this_property": ["HSE06 single point (28 atoms, 6 k-points): 30 s on 16 vCPUs (Intel Xeon).", "HSE06 DFPT permittivity and Born charges with their ground state (28 atoms, 6 k-points, further k-points of its own for the field's response): 2.8 min on 16 vCPUs (Intel Xeon).", "Together these used 53 vCPU-minutes."]}}